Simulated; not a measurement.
{"series": "Responses to fields and strains: Fluorite oxides with 2 Ce on cation sites, in a cell of 32 formula units, as a (001) film at +2% strain", "what_changes": "the host", "about": "These values are gathered from the members' own records, and the series may have further members that aren't given here. A pair of members is compared in the methods that have both. The methods disagree on it if two put it in opposite orders, each by more than any stated margin, and it's otherwise too close to tell if one is within that margin. Signs are counted likewise. A percentage is null where the mean size is within the margin. Agreement between methods doesn't show that they're right.", "quantities": [{"quantity": "the polar phase's static permittivity normal to the film", "methods_and_checks": ["DFT, for one domain at 0 K, from structures that the learned potential PET-MAD proposed. Each functional has its own relaxations. Against measurements, the static permittivity of stress-free cells in r²SCAN+rVV10 had errors of −31 to +145% (8 values) in HfO2 and its alloys and −11 to +27% (6 values) in ZrO2 and its alloys."], "members": [{"member": "Hf0.5Zr0.5O2", "r²SCAN+rVV10": 27.5, "r²SCAN": 28.8, "PBEsol": 28.6, "LDA": 26.4}, {"member": "HfO2", "r²SCAN+rVV10": 24.8, "r²SCAN": 26.2, "PBEsol": 26.0, "LDA": 24.1}, {"member": "ZrO2", "r²SCAN+rVV10": 30.7, "r²SCAN": 32.0, "PBEsol": 31.6, "LDA": 29.1}], "agreement": {"margin": 0.3, "all methods": {"on_each_member's_sign": {"agree": 3, "disagree": 0}, "on_each_pair's_order": {"agree": 3, "disagree": 0}}, "r²SCAN against r²SCAN+rVV10": {"on_each_member's_sign": {"agree": 3, "disagree": 0}, "on_each_pair's_order": {"agree": 3, "disagree": 0}, "mean_difference": 1.33, "mean_absolute_difference_as_percent_of_the_mean_size": 4.8, "mean_absolute_difference_in_changes_between_members_as_percent_of_their_mean_size": 1.7}, "PBEsol against r²SCAN+rVV10": {"on_each_member's_sign": {"agree": 3, "disagree": 0}, "on_each_pair's_order": {"agree": 3, "disagree": 0}, "mean_difference": 1.07, "mean_absolute_difference_as_percent_of_the_mean_size": 3.9, "mean_absolute_difference_in_changes_between_members_as_percent_of_their_mean_size": 5.1}, "LDA against r²SCAN+rVV10": {"on_each_member's_sign": {"agree": 3, "disagree": 0}, "on_each_pair's_order": {"agree": 3, "disagree": 0}, "mean_difference": -1.13, "mean_absolute_difference_as_percent_of_the_mean_size": 4.1, "mean_absolute_difference_in_changes_between_members_as_percent_of_their_mean_size": 15.3}}}, {"quantity": "the polar phase's e33, in C/m²", "methods_and_checks": ["DFT, for one domain at 0 K, from structures that the learned potential PET-MAD proposed. Each functional has its own relaxations. Signs are for an axis along the polarisation, as counted from the fluorite structure. This quantity wasn't checked against measurements in HfO2 or ZrO2."], "members": [{"member": "Hf0.5Zr0.5O2", "r²SCAN+rVV10": -2.24, "r²SCAN": -2.18, "PBEsol": -2.14, "LDA": -2.25}, {"member": "HfO2", "r²SCAN+rVV10": -2.13, "r²SCAN": -2.14, "PBEsol": -2.05, "LDA": -2.11}, {"member": "ZrO2", "r²SCAN+rVV10": -2.37, "r²SCAN": -2.23, "PBEsol": -2.26, "LDA": -2.43}], "agreement": {"margin": 0.015, "all methods": {"on_each_member's_sign": {"agree": 3, "disagree": 0}, "on_each_pair's_order": {"agree": 3, "disagree": 0}}, "r²SCAN against r²SCAN+rVV10": {"on_each_member's_sign": {"agree": 3, "disagree": 0}, "on_each_pair's_order": {"agree": 3, "disagree": 0}, "mean_difference": 0.0633, "mean_absolute_difference_as_percent_of_the_mean_size": 3.1, "mean_absolute_difference_in_changes_between_members_as_percent_of_their_mean_size": 62.5}, "PBEsol against r²SCAN+rVV10": {"on_each_member's_sign": {"agree": 3, "disagree": 0}, "on_each_pair's_order": {"agree": 3, "disagree": 0}, "mean_difference": 0.0967, "mean_absolute_difference_as_percent_of_the_mean_size": 4.3, "mean_absolute_difference_in_changes_between_members_as_percent_of_their_mean_size": 12.5}, "LDA against r²SCAN+rVV10": {"on_each_member's_sign": {"agree": 3, "disagree": 0}, "on_each_pair's_order": {"agree": 3, "disagree": 0}, "mean_difference": -0.0167, "mean_absolute_difference_as_percent_of_the_mean_size": 1.3, "mean_absolute_difference_in_changes_between_members_as_percent_of_their_mean_size": 33.3}}}, {"quantity": "the polar phase's d33 with its plane clamped, in pm/V", "methods_and_checks": ["DFT, for one domain at 0 K, from structures that the learned potential PET-MAD proposed. Each functional has its own relaxations. Signs are for an axis along the polarisation, as counted from the fluorite structure. This quantity wasn't checked against measurements in HfO2 or ZrO2."], "members": [{"member": "Hf0.5Zr0.5O2", "r²SCAN+rVV10": -6.52, "r²SCAN": -6.31, "PBEsol": -6.47, "LDA": -6.61}, {"member": "HfO2", "r²SCAN+rVV10": -5.96, "r²SCAN": -6.01, "PBEsol": -6.0, "LDA": -5.96}, {"member": "ZrO2", "r²SCAN+rVV10": -7.11, "r²SCAN": -6.59, "PBEsol": -6.98, "LDA": -7.38}], "agreement": {"margin": 0.05, "all methods": {"on_each_member's_sign": {"agree": 3, "disagree": 0}, "on_each_pair's_order": {"agree": 3, "disagree": 0}}, "r²SCAN against r²SCAN+rVV10": {"on_each_member's_sign": {"agree": 3, "disagree": 0}, "on_each_pair's_order": {"agree": 3, "disagree": 0}, "mean_difference": 0.227, "mean_absolute_difference_as_percent_of_the_mean_size": 4.0, "mean_absolute_difference_in_changes_between_members_as_percent_of_their_mean_size": 49.6}, "PBEsol against r²SCAN+rVV10": {"on_each_member's_sign": {"agree": 3, "disagree": 0}, "on_each_pair's_order": {"agree": 3, "disagree": 0}, "mean_difference": 0.0467, "mean_absolute_difference_as_percent_of_the_mean_size": 1.1, "mean_absolute_difference_in_changes_between_members_as_percent_of_their_mean_size": 14.8}, "LDA against r²SCAN+rVV10": {"on_each_member's_sign": {"agree": 3, "disagree": 0}, "on_each_pair's_order": {"agree": 3, "disagree": 0}, "mean_difference": -0.12, "mean_absolute_difference_as_percent_of_the_mean_size": 1.8, "mean_absolute_difference_in_changes_between_members_as_percent_of_their_mean_size": 23.5}}}, {"quantity": "the monoclinic phase's static permittivity normal to the film, with its long axis (when stress-free) in the film's plane and its twofold axis in the film's plane", "methods_and_checks": ["DFT, for one domain at 0 K, from structures that the learned potential PET-MAD proposed. Each functional has its own relaxations. Against measurements, the static permittivity of stress-free cells in r²SCAN+rVV10 had errors of −31 to +145% (8 values) in HfO2 and its alloys and −11 to +27% (6 values) in ZrO2 and its alloys."], "members": [{"member": "Hf0.5Zr0.5O2", "r²SCAN+rVV10": 21.9, "r²SCAN": 22.3, "PBEsol": 22.9, "LDA": 21.8}, {"member": "HfO2", "r²SCAN+rVV10": 20.7, "r²SCAN": 21.1, "PBEsol": 21.8, "LDA": 20.9}, {"member": "ZrO2", "r²SCAN+rVV10": 23.0, "r²SCAN": 23.5, "PBEsol": 24.0, "LDA": 22.7}], "agreement": {"margin": 0.2, "all methods": {"on_each_member's_sign": {"agree": 3, "disagree": 0}, "on_each_pair's_order": {"agree": 3, "disagree": 0}}, "r²SCAN against r²SCAN+rVV10": {"on_each_member's_sign": {"agree": 3, "disagree": 0}, "on_each_pair's_order": {"agree": 3, "disagree": 0}, "mean_difference": 0.433, "mean_absolute_difference_as_percent_of_the_mean_size": 2.0, "mean_absolute_difference_in_changes_between_members_as_percent_of_their_mean_size": 4.3}, "PBEsol against r²SCAN+rVV10": {"on_each_member's_sign": {"agree": 3, "disagree": 0}, "on_each_pair's_order": {"agree": 3, "disagree": 0}, "mean_difference": 1.03, "mean_absolute_difference_as_percent_of_the_mean_size": 4.7, "mean_absolute_difference_in_changes_between_members_as_percent_of_their_mean_size": 4.3}, "LDA against r²SCAN+rVV10": {"on_each_member's_sign": {"agree": 3, "disagree": 0}, "on_each_pair's_order": {"agree": 3, "disagree": 0}, "mean_difference": -0.0667, "mean_absolute_difference_as_percent_of_the_mean_size": 0.9, "mean_absolute_difference_in_changes_between_members_as_percent_of_their_mean_size": 21.7}}}, {"quantity": "the tetragonal phase's static permittivity normal to the film, with its fourfold axis in the film's plane", "methods_and_checks": ["DFT, for one domain at 0 K, from structures that the learned potential PET-MAD proposed. Each functional has its own relaxations. Against measurements, the static permittivity of stress-free cells in r²SCAN+rVV10 had errors of −31 to +145% (8 values) in HfO2 and its alloys and −11 to +27% (6 values) in ZrO2 and its alloys."], "members": [{"member": "HfO2", "note": "In r²SCAN+rVV10 the tetragonal cell has distorted with the cell's own period, and only 0% of the Hf and Zr that could have eight bonds keep them. That can halve its permittivity.", "r²SCAN+rVV10": 19.2}, {"member": "ZrO2", "note": "In every method the tetragonal cell has distorted with the cell's own period, and only 0% of the Hf and Zr that could have eight bonds keep them. That can halve its permittivity.", "r²SCAN+rVV10": 21.6, "r²SCAN": 21.9, "PBEsol": 22.0, "LDA": 20.8}]}]}